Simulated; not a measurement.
{"formula": "Tb3MnB7", "space_group": "Cmcm", "property": "relaxed structure and formation energy", "method": {"name": "r²SCAN", "program": "our DFT code", "known_error": "On magnetic metals in our tests, it missed measured formation enthalpies by 0.08 eV per atom and volumes by 2% on average. Its competing phases and elements may have used one too. Put on one zero, their energies agreed within 0.13 meV per atom in nine of ten, but about one magnetic run in fifty ended in another state."}, "notes": ["A learned potential took the relaxation's first steps, and DFT finished it. No distortion of lower symmetry was looked for, except any that an order of spins or orbitals brings, so the crystal may be unstable against one.", "The hull is built from a list of measured and predicted phases of these elements, in the same method. Most of those were relaxed by a learned potential and then loosely by DFT, which in a few left the potential's cell as it was.", "The states at the Fermi level are averaged over about 0.1 eV.", "A label such as Tb1 counts that element's sites, in the structure's order.", "Our list of phases has no other structure of this formula, so none was compared.", "Tb is calculated as trivalent, with its 4f electrons held in the core, so their moment and levels are left out. Its PAW file is pslibrary's, regenerated with an added f projector that was set by agreement with VASP.", "Holding 4f in the core leaves false steps in formation energy from one lanthanide to the next. The energy above the hull mostly cancels these steps. A frozen 4f shell overstates the lanthanides' contraction. In our r²SCAN tests against measured cells, insulators' volumes were typically 2% too large with Pr or Nd and 1 to 2% too small with Dy to Tm, against 0.5% too large with Y, La or Lu.", "r²SCAN can give a metal moments that are too large, or that the real one lacks, and can choose the wrong order."], "caution": "Some of these results are doubtful; see the notes after them.", "structure": {"cell": {"a": 3.429, "b": 15.842, "c": 9.376}, "sites": [["Tb", "4c", 0, 0.2436, 0.25], ["Tb", "8f", 0, 0.1053, 0.5605], ["Mn", "4c", 0, 0.0547, 0.25], ["B", "4c", 0, 0.4608, 0.25], ["B", "8f", 0, 0.2725, 0.5333], ["B", "8f", 0, 0.3691, 0.6522], ["B", "8f", 0, 0.478, 0.5982]], "relaxed_in": "r²SCAN", "before_relaxation": {"source": "a calculated one from the Materials Project", "space_group": "Cmcm", "cell": {"a": 3.454, "b": 15.802, "c": 9.348}, "sites": [["Tb", "4c", 0, 0.2406, 0.25], ["Tb", "8f", 0, 0.1038, 0.5594], ["Mn", "4c", 0, 0.0536, 0.25], ["B", "4c", 0, 0.4604, 0.25], ["B", "8f", 0, 0.2731, 0.5322], ["B", "8f", 0, 0.3702, 0.6535], ["B", "8f", 0, 0.4781, 0.5994]]}}, "values": {"formation_energy_eV_per_atom": -0.623, "energy_above_hull_meV_per_atom": 0, "band_gap_eV": 0.0, "states_at_fermi_level_per_eV_per_atom": 0.21, "unenhanced_sommerfeld_coefficient_mJ_per_K2_per_mol_of_atoms": 0.49, "density_g_per_cm3": 7.92, "volume_Å3_per_atom": 11.58, "magnetic_order_without_4f_moments": "antiferromagnetic", "kind_of_order_is_decided_in_this_method": false, "net_moment_without_4f_moments_μB_per_formula_unit": 0.0, "dimensions_of_bonding": 3, "is_polar": false, "nearest_neighbours_Å": {"B–B": 1.72, "Mn–B": 2.27, "Tb–B": 2.63}, "neighbours": {"Tb1": "10 B (4 at 2.64, 4 at 2.67 and 2 at 2.70 Å), 1 Mn at 2.99 Å and 8 Tb (2 at 3.43, 4 at 3.44 and 2 at 3.64 Å) [1 more B at 3.44 Å]", "Tb2": "11 B at 2.63 to 2.73 Å, 2 Mn at 3.02 and 3.10 Å and 7 Tb at 3.43 to 3.64 Å", "Mn": "10 B (2 at 2.27 and 8 at 2.29 Å) and 5 Tb (1 at 2.99, 2 at 3.02 and 2 at 3.10 Å)", "B1": "2 B at 1.72 Å (111° apart), 2 Mn at 2.27 Å and 4 Tb at 2.68 Å", "B2": "3 B (1 at 1.89 and 2 at 1.96 Å) and 6 Tb at 2.66 to 2.73 Å", "B3 and B4": "3 B at 1.72 to 1.97 Å, 2 Mn at 2.29 Å and 4 Tb at 2.63 to 2.67 Å"}, "shortest_distances_of_other_pairs_Å": {"Mn–Mn": 3.43}, "lowest_mixture_of_other_formulas": [{"formula": "Tb2B5", "space_group": "P2_1/c", "share_of_atoms": 0.435, "formation_energy_eV_per_atom": -0.677, "structure_is_by_analogy": true}, {"formula": "TbMnB4", "space_group": "Pbam", "share_of_atoms": 0.316, "formation_energy_eV_per_atom": -0.659, "structure_is_from": "the Materials Project"}, {"formula": "Tb5Mn2B6", "space_group": "R-3m", "share_of_atoms": 0.249, "formation_energy_eV_per_atom": -0.477, "structure_is_by_analogy": true}], "energy_above_that_mixture_meV_per_atom": -1}, "notes_on_the_results": {"notes": ["The formation energy is relative to hcp Tb (taken without spin, though weak 5d moments would lower it by about 20 meV per atom), antiferromagnetic δ-Mn (lower in r²SCAN than its usual form) and α-rhombohedral B.", "The relaxed crystal is itself among the listed phases, one from the Materials Project, and the Materials Project or the COD lists a sample in its space group.", "The magnetic order is undecided, since the lowest states are too close to rank with confidence."]}, "run_times": {"relaxation_and_ground_state": ["The learned potential PET-OMat, first guess at the structure, which DFT may not use (22 atoms): 9 s on 4 vCPUs (AMD EPYC).", "Our DFT code, r²SCAN single point (22 atoms, 40 k-points, spin-polarised): 32 s on 4 vCPUs (AMD EPYC).", "Our DFT code, r²SCAN single point, 19 runs: from 11 s (22 atoms, 240 k-points, light settings) to 3.6 min (88 atoms, 72 k-points, spin-polarised, light settings) on 16 vCPUs (AMD EPYC), summing to 17 min.", "Our DFT code, r²SCAN single point (88 atoms, 72 k-points, spin-polarised, light settings): 4.7 min on 32 vCPUs (Intel Xeon).", "Our DFT code, r²SCAN relaxation, 6 runs: from 19 s (22 atoms, 192 k-points, 6 steps) to 81 s (44 atoms, 80 k-points, spin-polarised, 7 steps) on 16 vCPUs (AMD EPYC), summing to 5.5 min.", "Our DFT code, r²SCAN single point, 3 runs (44 atoms, spin-polarised, light settings): from 73 s (120 k-points) to 3.4 min (162 k-points) on 16 vCPUs (AMD EPYC), summing to 7.0 min.", "Our DFT code, r²SCAN single point with band energies (44 atoms, 168 k-points, bands at 114 k-points, spin-polarised): 2.6 min on 16 vCPUs (AMD EPYC).", "Together these used 11 vCPU-hours."]}}